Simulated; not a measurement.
{"formula": "Rb2PdIBr3", "space_group": "Amm2", "property": "Bader charges", "method": {"name": "r²SCAN+rVV10, with Bader's analysis of the density", "program": "our DFT code", "known_error": "In our tests on over 100 crystals, our DFT code's and VASP's mean charges of an element differed by 0.01 e in the median, and by about 0.3 e at most, in perchlorates, where our DFT code's match a calculation with all the electrons."}, "notes": ["A Bader charge is not an oxidation state: in a salt it's usually smaller, and in an alloy it also counts how the atoms share the space.", "Our own script averages the atoms' charges, and gives any maximum of the density on a bond between two like atoms of a non-metal or metalloid to those atoms.", "The values leave out spin–orbit coupling.", "The remaining notes are on the crystal's structure and ground state.", "In our tests on compounds of Rh, Ir, Pd, Pt or Au with oxygen or a halogen, the gap in r²SCAN+rVV10 was typically 30 to 50% narrower than HSE06's, which may itself be too wide."], "values": {"mean_charges_e": {"Rb": 0.84, "Pd": 0.37, "I": -0.4, "Br": -0.55}, "mean_basin_volumes_Å3": {"Rb": 28.0, "Pd": 24.8, "I": 48.7, "Br": 38.4}}, "structure": {"cell": {"a": 4.529, "b": 11.216, "c": 10.354}, "sites": [["Rb", "4d", 0, 0.2351, 0], ["Pd", "2b", 0.5, 0, 0.2525], ["I", "2b", 0.5, 0, 0.5043], ["Br", "2b", 0.5, 0, 0.0114], ["Br", "4e", 0.5, 0.2193, 0.2517]], "relaxed_in": "r²SCAN+rVV10", "starting_structure": "a calculated one from the Open Quantum Materials Database"}, "ground_state": {"method": "r²SCAN+rVV10", "program": "our DFT code", "energy_above_hull_meV_per_atom": 22, "magnetic_order": "none"}, "notes_on_the_results": {"notes": ["The basins leave out 7% of the cell, where the density is under 0.001 electrons per bohr³."]}, "run_times": {"this_property": ["Our DFT code, r²SCAN+rVV10 single point with Bader charges (7 atoms, 168 k-points): 37 s on 4 vCPUs (Intel Xeon)."]}}